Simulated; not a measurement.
{"material": "a (001) superlattice of rutile TiO₂ and SiO₂, with 2 and 1 planes of cations in turn, stress-free", "wanted": "its permittivity, soft modes and gap, as a capacitor's dielectric", "series": ["a (001) superlattice of rutile TiO₂ and another oxide, with 2 and 1 planes of cations in turn, stress-free: that oxide changes", "a (hkl) superlattice of rutile TiO₂ and SiO₂, with 2 and 1 planes of cations in turn, stress-free: the layers' plane changes", "a (001) superlattice of rutile TiO₂ and SiO₂, stress-free: the number of planes of each changes"], "method": "Plane-wave PAW DFT in VASP 6.6.1 (a patched build, r10), at 0 K and without spin, in a neutral periodic cell, Ti₈Si₄O₂₄. It has a cutoff of 600 eV, mostly the GW potentials, a correction for Pulay stress, and 8 k-points, moved a quarter of a step off Γ. The learned potential PET-MAD searched for distortions from 34 shaken starts, and PBEsol relaxed its lowest 2 minima and went on from the lowest. Each functional relaxed the atoms and the lattice itself, and went on downhill wherever a vibration at Γ was unstable, alone or with a strain, whose stiffness was taken from the learned potential. So only distortions with this cell's period were tried. Force constants are by central differences: along all 105 directions in PBEsol, and along the soft and polar ones (18 in r²SCAN+rVV10 and 17 in the LDA) in the others, with PBEsol's between the rest. Optical permittivities and Born charges are by perturbation theory, which VASP doesn't have for meta-GGAs. So each permittivity that is labelled r²SCAN+rVV10 has that functional's structure and forces, but PBEsol's optical part and Born charges on that structure. For fields of 1 MV/cm, the atoms are relaxed at fixed strain under the field's forces on their zero-field Born charges, with the symmetry that the field leaves. Gaps are on a finer mesh through Γ. A hybrid's is for the r²SCAN+rVV10 structure, as PBEsol's gap there plus the hybrid's change from it on a coarse mesh. The dielectric-dependent hybrid is PBE0 with its share of exact exchange set to 1 over PBEsol's mean optical permittivity there.", "definitions": "Permittivities are relative and at fixed strain, for one domain with classical ions at 0 K, and have no part from moving walls, hopping defects or carriers. a, b and c are the conventional axes of the ideal rutile structure, as this cell deforms them. Where it shears them, values along a, b and c are along the three perpendicular directions that lie nearest to them. A mean is a third of the trace. A numerical range is for every force constant being 0.1 eV/Å² stiffer or softer, and a permittivity is given as over a value where a direction that carries a dipole is too flat to resolve. The permittivity between two fields is the change in electric displacement over the change in field, each applied to the relaxed cell. An axis's soft mode is the lowest transverse vibration that gives at least a tenth of the ions' permittivity along it, or else the one that gives most. Where several give about a tenth, a slight change in the forces can change which that is. A negative frequency is an imaginary one. A polar distortion is one that allows a polarisation which the ions on their ideal sites wouldn't, and may be only a dopant's off-centring. Shifts are from the nearest ideal sites, less the anions' mean shift. Their polarisation has no part from the electrons, and includes that of the atoms that move around a dopant or vacancy, which isn't ferroelectricity. Space groups hold within 0.012 Å, and coordinations are Hoppe's effective ones. A cell's framework is the bonds of the cations on Ti's sites, up to 1.3 times each one's mean length. The cell counts as its phase while it keeps most of the ideal framework's bonds, gains few others, and keeps roughly its shape, so it may be tilted, distorted, or rebuilt around a dopant.", "known_errors": ["Against measurements, where the first method is judged by marks that were set beforehand. In these checks alone, a cell with any polar distortion counts as having a 1/ε of 0, since none of the measured crystals is ferroelectric.", "1/ε of rutile, anatase, SnO₂ and GeO₂ at room temperature, in r²SCAN+rVV10, PBEsol and the LDA: 7 values are off by a mean 27%, 31% and 21%, or with signs −23%, −31% and −19% (mark 20%). That misses.", "1/ε of rutile, titanates and BaZrO₃ under 50 K, in r²SCAN+rVV10, PBEsol and the LDA: 6 values are off by a mean 32%, 49% and 31%, or with signs −27%, −49% and −2.7% (mark 20%). That misses.", "1/ε between undoped oxides or their axes, in r²SCAN+rVV10, PBEsol and the LDA: 20 changes are off by 23%, 24% and 26% of their mean size (mark 50%); the sign is right in 20, 20 and 20 of 20 (mark 80%). That passes. Scored again afterwards, with each polar cell's own permittivity: 20 changes are off by 24%, 26% and 26% of their mean size; the sign is right in 20, 19 and 20 of 20.", "SrTiO₃'s permittivity between ±1 MV/cm at room temperature, from a fit that is probably extrapolated, and which of two directions in rutile a field lowers more, in r²SCAN+rVV10, PBEsol and the LDA: 1 value is off by 39%, 54% and 17%, or with signs 39%, 54% and 17% (mark 30%); the sign is right in 1, 1 and 1 of 1 (mark 100%). That misses.", "Undoped oxides' soft modes at room temperature, in r²SCAN+rVV10, PBEsol and the LDA: 11 values are off by a mean 17%, 27% and 15%, or with signs −14%, −27% and −9% (mark 15%). That misses.", "Undoped oxides' lattice constants at room temperature, in r²SCAN+rVV10, PBEsol and the LDA: 12 values are off by a mean 0.2%, 0.3% and 1.2%, or with signs −0.2%, −0.3% and −1.2% (mark 0.5%). That passes.", "Undoped oxides' optical permittivity, which for the first method is PBEsol's on its structure, in r²SCAN+rVV10, PBEsol and the LDA: 7 values are off by a mean 15%, 16% and 15%, or with signs 15%, 16% and 15% (mark 10%). That misses.", "Undoped oxides' gaps, mostly optical ones, in HSE06, the dielectric-dependent hybrid, r²SCAN+rVV10, PBEsol and the LDA: 18 values are off by a mean 8%, 6%, 29%, 42% and 40%, or with signs −2.6%, 3.0%, −29%, −42% and −40% (mark 10%); 11 changes are off by 38%, 20%, 38%, 48% and 43% of their mean size (mark 50%); the sign is right in 10, 11, 10, 9 and 10 of 11 (mark 80%). That passes.", "No superlattice has a check against measurements.", "Undoped rutile TiO₂ is much too soft here. Its permittivity in r²SCAN+rVV10 is about 270 along a and 440 along c, against a measured 90 and 167 at room temperature, and 115 and 251 at 4 K (Samara and Peercy). So it probably turns polar too readily with strain or dopants. In PBEsol even the stress-free crystal distorts, by its vibration at (½, ½, ¼), which the real one doesn't.", "A ferroelectric cell's permittivity is that of one frozen domain. So a dopant or strain that makes it more polar can lower it here, and yet raise it at room temperature, by bringing the Curie point nearer. No such permittivity has a check against measurements.", "A finer k-mesh moved a soft mode's force constant by up to 0.1 eV/Å² in rutile, anatase and SrTiO₃, which is about 3% of a permittivity of 100, and 30% of one of 1,000. Equivalent axes can differ by as much. Four cases were repeated whole on finer meshes, which moved their gaps by under 1%.", "In the first 63 repeats in Quantum ESPRESSO, with other potentials, PBEsol's 1/ε differed by a median 3%. Soft crystals differed more: KTaO₃'s permittivity was about 330 here and 2,500 there, and BaO's 109 and 75.", "The learned potential slightly favours polar forms. Of the first 135 cells that were searched again from another seed, two ended lower, by 1 and 4 meV per formula unit. "], "static_permittivity_normal_to_the_layers": {"r²SCAN+rVV10": 52.7, "PBEsol": 52.4, "LDA": 52.9}, "static_permittivity_along_a_b_c": {"r²SCAN+rVV10": [61.5, 62.8, 52.7], "PBEsol": [52.2, 60.2, 52.4], "LDA": [57.3, 58.9, 52.9]}, "mean_static_permittivity": {"r²SCAN+rVV10": 59.0, "PBEsol": 54.9, "LDA": 56.4}, "optical_permittivity_along_a_b_c": {"PBEsol on the r²SCAN+rVV10 structure": [6.11, 6.13, 7.19], "PBEsol": [5.92, 6.01, 7.08], "LDA": [6.1, 6.11, 7.15]}, "normal to the layers": {"static_permittivity's_numerical_range": {"r²SCAN+rVV10": [52.1, 53.2], "PBEsol": [51.7, 53.0], "LDA": [52.3, 53.4]}, "permittivity_between_fields_of_±1_MV_per_cm": {"r²SCAN+rVV10": 52.9, "PBEsol": 52.3, "LDA": 53.1}, "polarisation_gained_in_each_field_uC_per_cm2": {"r²SCAN+rVV10": [4.59, 4.59], "PBEsol": [4.54, 4.54], "LDA": [4.61, 4.61]}, "energy_stored_in_each_field_J_per_cm3": {"r²SCAN+rVV10": [2.3, 2.3], "PBEsol": [2.26, 2.26], "LDA": [2.31, 2.31]}}, "soft_mode_along_a_b_c_per_cm": {"r²SCAN+rVV10": [172, 171, 272], "PBEsol": [171, 168, 259], "LDA": [171, 171, 272]}, "its_share_of_the_ions'_permittivity": {"r²SCAN+rVV10": [0.49, 0.5, 0.95], "PBEsol": [0.34, 0.46, 0.87], "LDA": [0.4, 0.42, 0.94]}, "the_cell's_lowest_and_highest_optical_vibration_per_cm": {"PBEsol": [59, 829]}, "gap_eV": {"r²SCAN+rVV10": 1.82, "PBEsol": 1.48, "LDA": 1.36, "HSE06": 3.08, "dielectric-dependent hybrid": 2.89}, "dielectric-dependent_hybrid's_share_of_exact_exchange": 0.154, "space_group": {"r²SCAN+rVV10": "P2_1/c", "PBEsol": "P2_1/c", "LDA": "P2_1/c"}, "a_b_c_A": {"r²SCAN+rVV10": [4.444, 4.444, 2.868], "PBEsol": [4.459, 4.455, 2.868], "LDA": [4.419, 4.418, 2.85]}, "angles_deg": {"r²SCAN+rVV10": [89.9, 90.0, 90.0], "PBEsol": [89.8, 90.0, 90.0], "LDA": [89.9, 90.0, 90.0]}, "volume_per_formula_unit_A3": {"r²SCAN+rVV10": 28.32, "PBEsol": 28.49, "LDA": 27.82}, "mean_polar_shift_of_Ti_along_a_b_c_A": {"r²SCAN+rVV10": [0.0, 0.0, 0.0], "PBEsol": [0.0, 0.0, 0.0], "LDA": [0.0, 0.0, 0.0]}, "what_explains_them_in_r²SCAN+rVV10": {"by_element": {"Ti": {"mean_bond_A": 1.951, "shortest_bond_A": 1.931, "coordination": 6.0, "largest_shift_A": 0.03, "mean_PBEsol_born_charge_along_a_b_c_e": [5.76, 5.78, 6.93]}, "Si": {"mean_bond_A": 1.789, "shortest_bond_A": 1.773, "coordination": 6.0, "largest_shift_A": 0.0, "mean_PBEsol_born_charge_along_a_b_c_e": [4.59, 4.59, 4.92]}, "O": {"largest_shift_A": 0.12, "mean_PBEsol_born_charge_along_a_b_c_e": [-2.68, -2.69, -3.13]}}, "framework's_bonds": {"ideal": 72, "lost": 0, "new": 0}, "valence_edge": {"over_the_mean_potential_at_the_oxygen_cores_eV": 123.06, "elements'_shares": {"O": 0.98}}, "conduction_edge": {"over_the_mean_potential_at_the_oxygen_cores_eV": 124.88, "elements'_shares": {"Ti": 0.88, "O": 0.07, "Si": 0.05}}}, "changes": {"from": "rutile TiO₂, stress-free", "1000 over the mean static permittivity": {"r²SCAN+rVV10": 13.9, "PBEsol": 16.1, "LDA": 13.6, "methods_agree_on_the_sign": "yes"}, "the gap, in eV": {"r²SCAN+rVV10": -0.39, "PBEsol": -0.39, "LDA": -0.48, "HSE06": -0.32, "dielectric-dependent hybrid": -0.11, "methods_agree_on_the_sign": "yes"}}, "r²SCAN+rVV10_structure": {"cell_A": [[4.444, 0.0, 0.0], [0.0, 4.444, 0.002], [0.0, 0.01, 17.208]], "fractional_positions": {"Ti": "0.0073 0.9987 0.9998; 0.5073 0.5013 0.0835; 0.4927 0.4987 0.2498; 0.9927 0.0013 0.3335; 0.0073 0.9987 0.4998; 0.5073 0.5013 0.5835; 0.4927 0.4987 0.7498; 0.9927 0.0013 0.8335", "Si": "0.0000 0.0000 0.1667; 0.5000 0.5000 0.4167; 0.0000 0.0000 0.6667; 0.5000 0.5000 0.9167", "O": "0.3123 0.3121 0.9936; 0.6881 0.6883 0.9936; 0.1881 0.8117 0.0897; 0.8123 0.1879 0.0897; 0.2904 0.2903 0.1664; 0.7096 0.7097 0.1669; 0.1877 0.8121 0.2436; 0.8119 0.1883 0.2436; 0.3119 0.3117 0.3397; 0.6877 0.6879 0.3397; 0.2096 0.7903 0.4164; 0.7904 0.2097 0.4169; 0.3123 0.3121 0.4936; 0.6881 0.6883 0.4936; 0.1881 0.8117 0.5897; 0.8123 0.1879 0.5897; 0.2904 0.2903 0.6664; 0.7096 0.7097 0.6669; 0.1877 0.8121 0.7436; 0.8119 0.1883 0.7436; 0.3119 0.3117 0.8397; 0.6877 0.6879 0.8397; 0.2096 0.7903 0.9164; 0.7904 0.2097 0.9169"}}, "run_times": ["a search with the learned potential PET-MAD (36 atoms): 82 s on 16 vCPUs (Intel Xeon).", "PBEsol relaxation in VASP, 3 runs (36 atoms): 161 to 356 s each on 32 vCPUs (AMD EPYC).", "PBEsol forces on displaced atoms in VASP, 2 runs (36 atoms): 658 to 1,020 s each on 32 vCPUs (AMD EPYC, Intel Xeon).", "r²SCAN+rVV10 relaxation in VASP, 2 runs (36 atoms): 424 to 1,216 s each on 32 vCPUs (AMD EPYC).", "PBEsol permittivity and Born charges by perturbation theory in VASP, 2 runs (36 atoms): 944 to 1,007 s each on 32 vCPUs (AMD EPYC, Intel Xeon).", "r²SCAN+rVV10 forces on displaced atoms in VASP, 3 runs (36 atoms): 901 to 2,790 s each on 32 vCPUs (Intel Xeon).", "r²SCAN+rVV10 relaxation under constant forces in VASP (36 atoms): 980 s on 32 vCPUs (AMD EPYC).", "r²SCAN+rVV10 levels on a fine mesh in VASP (36 atoms): 496 s on 32 vCPUs (AMD EPYC).", "PBEsol relaxation under constant forces in VASP (36 atoms): 152 s on 32 vCPUs (AMD EPYC).", "PBEsol levels on a fine mesh in VASP, 2 runs (36 atoms): 307 to 318 s each on 32 vCPUs (AMD EPYC).", "LDA relaxation in VASP (36 atoms): 385 s on 32 vCPUs (AMD EPYC).", "LDA forces on displaced atoms in VASP (36 atoms): 634 s on 32 vCPUs (AMD EPYC).", "LDA permittivity and Born charges by perturbation theory in VASP (36 atoms): 954 s on 32 vCPUs (AMD EPYC).", "LDA relaxation under constant forces in VASP (36 atoms): 363 s on 32 vCPUs (AMD EPYC).", "LDA levels on a fine mesh in VASP (36 atoms): 238 s on 32 vCPUs (AMD EPYC).", "HSE06 single point in VASP (36 atoms): 1,015 s on 32 vCPUs (AMD EPYC).", "dielectric-dependent hybrid single point in VASP (36 atoms): 870 s on 32 vCPUs (AMD EPYC)."]}